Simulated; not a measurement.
{"property": "adsorption energy", "adsorbate": "GaEt3", "adsorbate_name": "triethylgallium", "adsorbate_formula": "C6H15Ga", "surface": "bare anatase TiO₂(101)", "series": ["Adsorption of compounds of Ga on bare anatase TiO₂(101), changing the ligands", "Adsorption of GaEt3 on bare oxides, changing the oxide"], "definition": "The energy of the slab with one adsorbate, less those of the relaxed clean slab and the free adsorbate, so that a negative one means binding. It has no zero-point, thermal or spin–orbit term.", "method": "Plane-wave PAW DFT, with a dipole correction and Gaussian smearing of 0.01 eV, extrapolated to none. r²SCAN+rVV10 relaxed the slabs at a cutoff of 570 eV with the Γ point. rev-vdW-DF2, RPBE-D3, HSE06-D3 and ωB97M-V are self-consistent single points on those structures, at 510 eV (570 for ωB97M-V). D3 is the dftd3 library's, with zero damping for RPBE and Becke–Johnson damping for HSE06. The free adsorbate is in a box, at Γ, relaxed from a conformer that the learned potential OrbMol chose. The DFT code's cutoffs are the middle of a smooth edge, and its single points have its search for lower electronic states. The slab's runs have no spin, and that with the adsorbate was tested for a magnetic state.", "slab": "The slab was cut from the bulk crystal, with 4 corrugated layers, of which the lowest is held. Its back is bare and relaxed. Its cell has 96 O and 48 Ti, and one adsorbate on one side, which is 0.86 per nm².", "search": "The learned potential PET-MAD with D3 and another learned potential proposed poses from 240 starts and 48 further moves. DFT took a few steps in 10 trials, and went on to relax 4. The search was for the whole molecule, and didn't look for its reactions, whose products may lie much lower. Starts were put in contact, so a barrier may lie between the gas and a structure here.", "known_errors": "Against 25 measured energies of small molecules on bare MgO, TiO₂ and ZnO, r²SCAN+rVV10 passed our check. It missed them by 0.12 eV on average (20% of their mean), always binding too strongly, and changes between like cases by 0.08 eV (23%). The other methods' errors in the energies were 9% in rev-vdW-DF2, 17% in RPBE-D3, 24% in HSE06-D3 and 19% in ωB97M-V. None of those adsorbates had Ga, so this case counts as unchecked. In 76 adsorptions of molecules on silicon and, less often, its oxide and nitride, mostly weak ones, the mean differences from our values corrected to CCSD(T) were 8% (0.05 eV) for r²SCAN+rVV10, 10% for rev-vdW-DF2, 12% for ωB97M-V, 15% for RPBE-D3 and 17% for HSE06-D3. In 70 random cases, two searches that were at least as thorough as this one differed by over 0.05 eV in five (by up to 1.2 eV, or about 50%), and in a sixth only one of them found a minimum with the molecule whole. So a lower structure is missed in a few per cent or more. In 25 cases, 1.3 to 2 times the area moved the energy by 0.02 eV on average (1%), and 0.19 at most. In 27 cases on nine crystalline faces, a slab half as thick again moved it by 0.01 eV on average (1%) and 0.08 at most, but on rutile TiO₂(110) the thickness moved it by up to 0.3 eV (12%).", "adsorption_energy_eV": {"r²SCAN+rVV10": -1.44, "rev-vdW-DF2": -1.12, "RPBE-D3": -1.28, "HSE06-D3": -1.57, "ωB97M-V": -1.42}, "agreement": "The 5 functionals agree on the sign. They span 0.45 eV, or 31% of r²SCAN+rVV10's value.", "log10_of_the_desorption_rate_per_s": {"about": "Only an estimate, which takes the binding energy for the barrier. Its prefactor of 1e16 per second is assumed, and could be off by two or three powers of ten. Each 0.1 eV of error in the energy is about another, and r²SCAN+rVV10 mostly binds too strongly, so the true rate is probably higher, and may lie outside the range. A reaction may come first.", "150 °C": {"r²SCAN+rVV10": -1, "range_over_the_functionals": [-3, 3]}, "300 °C": {"r²SCAN+rVV10": 3, "range_over_the_functionals": [2, 6]}}, "in_r²SCAN+rVV10": {"geometry": {"about": "A bond here is a distance within 0.4 Å of the sum of two covalent radii, or 0.3 Å with H.", "binding": "Its Ga is bonded to 1 O of the surface.", "bonds_to_the_surface": {"adsorbate Ga (which had bonds to 3 C) to surface O (which had bonds to 2 Ti)": {"ang": [2.14], "bond_index_ICOBI": [0.36]}}, "height_of_its_lowest_C_over_the_outermost_O_ang": 1.72, "its_most_changed_bonds_free_and_adsorbed_ang": {"Ga–C": [[1.971, 2.012], [1.971, 1.985], [1.971, 1.981]], "C–H": [[1.092, 1.106], [1.092, 1.097], [1.097, 1.094], [1.092, 1.095]]}, "angles_free_and_adsorbed_deg": {"at its bonded Ga": [[119.9, 120.0, 120.0], [115.2, 117.2, 121.3]]}, "largest_move_in_the_slab_but_for_H_ang": {"Ti": 0.11}, "shortest_distance_to_its_periodic_images_ang": 3.94}, "parts_of_the_energy_eV": {"straining_the_slab": 0.21, "straining_the_adsorbate": 0.34, "between_its_periodic_images_without_the_slab": -0.02, "joining_the_two_in_those_shapes": -1.97}, "rVV10's_term_within_the_whole_eV": -0.62, "bader_charges_e": {"net_on_the_adsorbate's_atoms": 0.05, "at_its_closest_bonds_before_and_after": {"adsorbate Ga (which had bonds to 3 C)": [1.26, 1.37], "surface O (which had bonds to 2 Ti)": [-1.04, -1.16]}}, "dipole_of_the_free_adsorbate_debye": 0.01, "shift_of_the_vacuum_level_on_adsorption_eV": -0.13, "other_relaxed_structures": [{"binding": "Its Ga is bonded to 1 O of the surface; 1 of its C is bonded to 1 Ti of the surface.", "closest_bonds": ["adsorbate Ga (which had bonds to 3 C) to surface O (which had bonds to 2 Ti), 2.02 Å", "adsorbate C (which had bonds to 1 C, 2 H and 1 Ga) to surface Ti (which had bonds to 5 O), 2.67 Å"], "energy_from_the_same_zero_eV": -1.38}], "structure": {"about": "In Å, from the slab's nearest atom, with z along the outward normal.", "cell_ang": [[11.325, 0.0, 0.0], [0.0, 10.247, 0.0], [0.0, 0.0, 34.0]], "adsorbate": ["Ga -0.43 0.55 2.02", "C -2.77 2.30 2.73", "C -1.66 2.11 1.70", "H -3.43 3.14 2.48", "H -3.39 1.41 2.81", "H -2.36 2.51 3.72", "H -1.05 3.01 1.60", "H -2.11 1.81 0.75", "C -0.35 -2.40 2.26", "C -1.27 -1.20 2.46", "H 0.43 -2.44 3.03", "H -0.87 -3.36 2.25", "H 0.23 -2.37 1.32", "H -2.17 -1.29 1.86", "H -1.61 -1.18 3.50", "C 2.00 2.22 1.98", "C 1.38 1.02 2.69", "H 2.21 1.92 0.95", "H 1.35 3.09 1.99", "H 2.97 2.52 2.40", "H 1.27 1.23 3.76", "H 2.05 0.16 2.62"], "nearest_atoms_of_the_slab": ["O 0.00 0.00 0.00", "Ti -1.87 3.46 -0.79", "O -1.86 1.53 -1.52", "Ti 0.02 -1.66 -0.87", "Ti 1.93 3.47 -0.84", "O -3.76 2.96 -0.68", "O 1.92 1.52 -1.48", "O 3.81 2.96 -0.69", "O 0.03 2.96 -0.71", "O -3.73 -0.03 -0.05", "O 1.92 -2.14 -0.67", "O 3.79 -0.04 -0.04", "O -1.87 -2.14 -0.70", "O -1.87 5.10 0.02", "Ti -3.75 1.13 -1.48", "O 1.91 5.08 0.01", "O 0.03 -3.59 -1.40", "Ti 3.80 1.12 -1.46", "Ti 0.02 1.17 -1.50", "Ti -3.75 -1.64 -0.90", "Ti 1.92 -4.00 -1.41", "Ti -1.87 -4.01 -1.41", "O -5.64 5.07 -0.01"]}}, "orbital_levels_from_the_vacuum_eV": {"about": "A thin slab's edges differ from a thick crystal's, and may be those of either face. An empty level within 1.2 eV of the vacuum is left out.", "r²SCAN+rVV10": {"clean_slab_over_the_whole_zone": {"highest_filled": -7.73, "lowest_empty": -4.96}, "free_adsorbate": {"highest_filled": -5.84}, "clean_slab_on_the_mesh": {"highest_filled": -7.85, "lowest_empty": -4.96}, "with_the_adsorbate_on_the_mesh": {"highest_filled": -5.78, "lowest_empty": -4.84, "shares_of_those_on_the_adsorbate": [0.96, 0.0]}}, "HSE06": {"clean_slab_over_the_whole_zone": {"highest_filled": -8.46, "lowest_empty": -4.55}, "free_adsorbate": {"highest_filled": -6.43}, "clean_slab_on_the_mesh": {"highest_filled": -8.58, "lowest_empty": -4.55}, "with_the_adsorbate_on_the_mesh": {"highest_filled": -6.33, "lowest_empty": -4.47, "shares_of_those_on_the_adsorbate": [0.97, 0.0]}}}, "runs_below": "They are those on the slab with its adsorbate, and any that ran out of memory. The references' had like inputs, and are left out with their warnings. The first steps were stopped after six on purpose, which the DFT code can call a failure.", "run_times": ["relaxations with a learned potential, and not DFT (166 atoms): 46 s on one shared H100.", "search for poses with the learned potential PET-MAD-S 1.6.0 and D3 (166 atoms): 3,322 s on 16 vCPUs (AMD EPYC).", "r²SCAN+rVV10 first steps from several poses in the DFT code, 3 runs (166 atoms): 303 to 699 s each on 8 vCPUs (AMD EPYC).", "r²SCAN+rVV10 relaxation, 4 runs (166 atoms): 158 to 427 s each on 8 vCPUs (AMD EPYC, Intel Xeon).", "r²SCAN+rVV10 single point, 2 runs (166 atoms): 388 to 452 s each on 8 vCPUs (AMD EPYC).", "run in the DFT code that needed more memory: 274 s on 8 vCPUs (AMD EPYC).", "r²SCAN+rVV10 single point (166 atoms): 219 s on 16 vCPUs (AMD EPYC).", "rev-vdW-DF2 and RPBE single points (166 atoms): 67 s on 8 vCPUs (AMD EPYC).", "HSE06 single point (166 atoms): 25 s on one H200.", "ωB97M-V single point (166 atoms): 38 s on one H200."]}